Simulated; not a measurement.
{"formula": "Ba3Au3Sn", "space_group": "C2/m", "property": "relaxed structure and formation energy", "method": {"name": "r²SCAN", "program": "dft", "known_error": "On alloys and other crystals with few anions or none in our tests, it missed measured formation enthalpies by 0.05 eV per atom and volumes by 1.5% on average. Its competing phases and elements may have used any of our builds. Put on one zero, their energies agreed within 0.13 meV per atom in nine of ten, but about one magnetic run in fifty ended in another state."}, "notes": ["The values with spin–orbit coupling rest on a further run, with no atom moved. All the others leave it out.", "The hull is built from a list of measured and predicted phases of these elements, in the same method. Most of those were relaxed by a learned potential and then loosely by DFT, which in a few left the potential's cell as it was.", "In our tests the cohesive energies of 22 transition metals missed by 0.4 eV per atom on average, and a compound carries its elements' errors in proportion.", "The states at the Fermi level are averaged over about 0.1 eV.", "A label such as Ba1 counts that element's sites, in the structure's order.", "The formation energy is relative to bcc Ba, fcc Au and grey Sn.", "Our list of phases has no other structure of this formula, so none was compared.", "r²SCAN puts grey tin, the reference for Sn, about 0.1 eV per atom too far below white tin, the metal (against the real difference in Mehl et al., arXiv:2010.07168). So a metal's formation energy can be about 0.1 eV too high for each Sn atom, as our fit to measured intermetallics also finds, with a wide scatter. That changes its energy above the hull only where elemental Sn is a competing phase."], "values": {"formation_energy_eV_per_atom": -0.743, "energy_above_hull_meV_per_atom": 74, "cohesive_energy_eV_per_atom": 3.55, "band_gap_eV": 0.0, "states_at_fermi_level_per_eV_per_atom": 0.52, "unenhanced_sommerfeld_coefficient_mJ_per_K2_per_mol_of_atoms": 1.22, "density_g_per_cm3": 8.18, "volume_Å3_per_atom": 32.51, "magnetic_order": "none", "formation_energy_with_spin_orbit_eV_per_atom": -0.741, "band_gap_with_spin_orbit_eV": 0.0, "states_at_fermi_level_with_spin_orbit_per_eV_per_atom": 0.54, "dimensions_of_bonding": 3, "is_polar": false, "nearest_neighbours_Å": {"Au–Sn": 2.76, "Au–Au": 3.0, "Ba–Au": 3.34}, "neighbours": {"Ba1": "6 Au (2 at 3.43, 2 at 3.47 and 2 at 3.49 Å), 4 Sn (2 at 3.57, 1 at 3.60 and 1 at 3.72 Å) and 4 Ba (1 at 4.10, 1 at 4.16 and 2 at 4.35 Å) [1 more Au at 4.19 Å]", "Ba2": "7 Au at 3.34 to 3.57 Å and 6 Ba at 4.16 to 4.46 Å", "Ba3": "6 Au at 3.46 to 3.68 Å, 2 Sn at 3.75 Å and 6 Ba at 4.10 to 4.46 Å", "Au1": "3 Sn (2 at 2.76 and 1 at 2.89 Å), 1 Au at 3.02 Å and 5 Ba (2 at 3.43, 2 at 3.47 and 1 at 3.68 Å)", "Au2": "2 Au at 3.00 and 3.11 Å (102° apart) and 7 Ba at 3.42 to 3.57 Å", "Au3": "1 Au at 3.00 Å and 7 Ba at 3.34 to 3.56 Å", "Sn": "3 Au (2 at 2.76 and 1 at 2.89 Å), 6 Ba at 3.57 to 3.75 Å and 2 Sn at 3.63 Å [1 more Au at 3.66 Å]"}, "lowest_mixture_of_other_formulas": [{"formula": "Ba3Au5", "space_group": "Cmcm", "share_of_atoms": 0.571, "formation_energy_eV_per_atom": -0.81, "structure_is_by_analogy": true}, {"formula": "BaSn", "space_group": "Cmcm", "share_of_atoms": 0.286, "formation_energy_eV_per_atom": -0.846, "structure_is_from": "the Materials Project"}, {"formula": "BaAu", "space_group": "Pnma", "share_of_atoms": 0.143, "formation_energy_eV_per_atom": -0.789, "structure_is_from": "the Materials Project"}], "energy_above_that_mixture_meV_per_atom": 74}, "structure": {"cell": {"a": 12.459, "b": 4.605, "c": 16.674, "beta": 107.92}, "sites": [["Ba", "4i", 0.0198, 0, 0.3807], ["Ba", "4i", 0.1061, 0, 0.9252], ["Ba", "4i", 0.2296, 0, 0.2338], ["Au", "4i", 0.3732, 0, 0.4625], ["Au", "4i", 0.3918, 0, 0.9224], ["Au", "4i", 0.4899, 0, 0.7788], ["Sn", "4i", 0.2517, 0, 0.5846]], "relaxed_in": "r²SCAN", "before_relaxation": {"source": "a calculated one from the Alexandria database", "space_group": "C2/m", "cell": {"a": 12.591, "b": 4.652, "c": 16.764, "beta": 108.48}, "sites": [["Ba", "4i", 0.0184, 0, 0.3805], ["Ba", "4i", 0.1055, 0, 0.9244], ["Ba", "4i", 0.2322, 0, 0.2336], ["Au", "4i", 0.374, 0, 0.4623], ["Au", "4i", 0.3905, 0, 0.922], ["Au", "4i", 0.4843, 0, 0.7753], ["Sn", "4i", 0.2546, 0, 0.5856]]}}, "notes_on_the_results": {"notes": ["DFT reaches this structure both by itself and after a learned potential has taken the relaxation's first steps. No distortion of lower symmetry was looked for, except any that an order of spins or orbitals brings, so the crystal may be unstable against one.", "No lower state came from starting with parallel or opposed spins."]}, "run_times": {"relaxation_and_ground_state": ["The learned potential PET-MAD, first guess at the structure, which DFT may not use (14 atoms): 11 s on 4 vCPUs (AMD EPYC).", "r²SCAN single point, 2 runs (14 atoms, 25 k-points, spin-polarised): 42 to 55 s each on 4 vCPUs (Intel Xeon).", "r²SCAN single point, 12 runs: from 6 s (14 atoms, 96 k-points, light settings) to 42 s (14 atoms, 96 k-points, spin-polarised, light settings) on 16 vCPUs, summing to 4.0 min.", "r²SCAN relaxation, 2 runs (14 atoms): 9 s (36 k-points, 4 steps) and 35 s (108 k-points, 8 steps) on 16 vCPUs (AMD EPYC).", "r²SCAN single point with band energies (14 atoms, 120 k-points, bands at 168 k-points): 31 s on 16 vCPUs (AMD EPYC).", "r²SCAN single point with density of states (14 atoms, 54 k-points, 432-point k-mesh for the density of states): 24 s on 16 vCPUs (AMD EPYC).", "r²SCAN+SOC single point with density of states (14 atoms, 54 k-points, 432-point k-mesh for the density of states): 48 s on 16 vCPUs (AMD EPYC).", "Together these used 1.8 vCPU-hours."]}}